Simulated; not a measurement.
{"formula": "Cd4Te3Se", "space_group": "P-43m", "property": "lattice thermal conductivity", "of": {"temperature_K": 300}, "method": {"name": "the phonons' Boltzmann equation with three-phonon, four-phonon and isotope scattering, and wave-like tunnelling between branches, on forces from r²SCAN+rVV10", "program": "The DFT code, phono3py 4.13 and FourPhonon 1.3, with our own scripts for the force constants", "known_error": "In our test of r²SCAN near 300 K on 44 crystals that are bonded in three dimensions, it lay typically 13% above single crystals' measured values and 50% above polycrystals', and one in ten was off by a factor of 2."}, "notes": ["The conductivity is the ordered model's. Scattering by disorder is left out, so the disordered alloy's may be several times lower, above all where it mixes unlike masses.", "The conductivity is a mean over directions, for the perfect lattice as it is at 0 K, whether or not that survives to this temperature.", "The force constants were fitted to the forces in 78 randomly displaced supercells, with Born charges found by perturbation theory with r²SCAN.", "The strongest bonds set the cubic forces' share, which says little of a loosely held atom.", "The carriers' medians are weighted by the heat that each mode carries, and that of the free path needn't be the product of the other two. These medians follow whichever modes still carry the heat, so more scattering can raise them.", "Branches are counted from the lowest at each wavevector.", "The phonons' mesh has 1,331 wavevectors, and a listed mode's share of the heat is that of all its equivalent wavevectors together. The modes nearest Γ also stand for the longer waves that the mesh misses, so their shares, and those of the lowest frequencies, depend on the mesh. The four-phonon rates are sampled at random, so the lifetime and share of a mode that is scattered mostly that way can be far off.", "Tunnelling between branches is in the conductivity, and is left out of the shares of the heat and of the medians. Tunnelling isn't calculated again for any figure in grains, with one isotope or without four-phonon scattering.", "The grains' walls are taken to scatter every phonon.", "Wavevectors q are in the reciprocal axes of the conventional cell.", "The values leave out spin–orbit coupling.", "The remaining notes are on the crystal's structure and ground state.", "Without spin–orbit coupling, a narrow gap in r²SCAN+rVV10 of a compound of Sb, Te, Hg or Tl can be too wide as well as too narrow.", "With spin–orbit coupling a gap in r²SCAN+rVV10 is usually too narrow, so it needn't be nearer the real one than the gap without."], "structure": {"cell": {"a": 6.414}, "sites": [["Cd", "4e", 0.2409, 0.2409, 0.2409], ["Te", "3c", 0, 0.5, 0.5], ["Se", "1a", 0, 0, 0]], "relaxed_in": "r²SCAN+rVV10", "starting_structure": "an ordered model of a disordered alloy, made by putting other elements into a structure from the Materials Project or the Crystallography Open Database and relaxing it with the learned potential PET-OMat"}, "values": {"conductivity_W_per_m_K": 3.4, "isotopically_pure_conductivity_W_per_m_K": 3.4, "conductivity_in_100_nm_grains_W_per_m_K": 1.8, "lattice_thermal_diffusivity_mm2_per_s": 2.8, "isochoric_heat_capacity_MJ_per_m3_K": 1.22, "heat_carriers": {"median_free_path_nm": 90, "median_speed_km_per_s": 1.6, "median_lifetime_ps": 65, "percent_of_heat_capacity_that_carries_half_the_heat": 0.78}, "frequency_below_which_heat_is_carried_cm-1": {"50%": 22, "90%": 64}, "percent_of_heat_by_frequency_cm-1": {"0 to 10": 12, "10 to 20": 29, "20 to 30": 27, "30 to 40": 9, "40 to 50": 7, "50 to 60": 4, "60 to 70": 2, "70 to 80": 2, "80 to 90": 2, "90 to 100": 3, "over 100": 3}, "percent_of_heat_by_branch": {"1": 27, "2": 27, "3": 19, "4": 1, "5": 2, "6": 3, "7 to 24": 22}, "modes_that_carry_the_most_heat": [{"branch": 3, "at": "q = (1/11, 0, 0)", "equivalent_wavevectors": 6, "frequency_cm-1": 15, "speed_km_per_s": 3.1, "lifetime_ps": 220, "percent_of_heat": 8.6}, {"branch": 3, "at": "q = (1/11, 1/11, 0)", "equivalent_wavevectors": 12, "frequency_cm-1": 22, "speed_km_per_s": 3.2, "lifetime_ps": 83, "percent_of_heat": 5.9}, {"branch": 2, "at": "q = (1/11, 0, 0)", "equivalent_wavevectors": 6, "frequency_cm-1": 8, "speed_km_per_s": 1.7, "lifetime_ps": 450, "percent_of_heat": 5.0}, {"branch": 1, "at": "q = (1/11, 0, 0)", "equivalent_wavevectors": 6, "frequency_cm-1": 8, "speed_km_per_s": 1.7, "lifetime_ps": 450, "percent_of_heat": 5.0}, {"branch": 1, "at": "q = (2/11, 1/11, 0)", "equivalent_wavevectors": 24, "frequency_cm-1": 14, "speed_km_per_s": 1.6, "lifetime_ps": 120, "percent_of_heat": 3.5}, {"branch": 2, "at": "q = (1/11, 1/11, 0)", "equivalent_wavevectors": 12, "frequency_cm-1": 13, "speed_km_per_s": 1.9, "lifetime_ps": 150, "percent_of_heat": 3.5}, {"branch": 1, "at": "q = (2/11, 1/11, 1/11)", "equivalent_wavevectors": 24, "frequency_cm-1": 16, "speed_km_per_s": 1.5, "lifetime_ps": 110, "percent_of_heat": 2.7}, {"branch": 2, "at": "q = (2/11, 1/11, 0)", "equivalent_wavevectors": 24, "frequency_cm-1": 19, "speed_km_per_s": 1.6, "lifetime_ps": 98, "percent_of_heat": 2.7}], "heat_capacity_weighted_anharmonic_linewidth_percent_of_frequency": 3.1, "cubic_forces_at_classical_thermal_displacements_percent_of_harmonic": 24, "four_phonon_percent_of_heat_carrying_phonons_scattering": 30, "tunnelling_percent_of_conductivity": 4}, "ground_state": {"method": "r²SCAN+rVV10", "program": "dft", "energy_above_hull_meV_per_atom": 11, "magnetic_order": "none"}, "notes_on_the_results": {"notes": ["The conductivity would be 51% higher without four-phonon scattering, and 1% lower in the relaxation-time approximation.", "Our own correction for the longest sound waves, which phono3py's mesh samples poorly, gives 13% of the conductivity.", "A separate calculation of its harmonic spectrum, by frozen waves, found no imaginary mode at its own wavevectors."]}, "run_times": {"this_property": ["Drawing of randomly displaced supercells: 1 s on 4 vCPUs (AMD EPYC).", "r²SCAN+rVV10 single point, 58 runs: from 9 s (32 atoms, 2×2×2 k-mesh) to 28 s (40 atoms, 12 k-points) on 16 vCPUs (AMD EPYC), summing to 15 min.", "r²SCAN+rVV10 single point, 24 runs: from 15 s (24 atoms, 2×2×2 k-mesh) to 31 s (24 atoms, 9 k-points) on 4 vCPUs (AMD EPYC), summing to 8.4 min.", "r²SCAN DFPT permittivity and Born charges with their ground state (8 atoms, 5×5×5 k-mesh, 7×7×7 k-mesh for the density and further k-points of its own for the field's response): 41 s on 16 vCPUs (AMD EPYC).", "phono3py and FourPhonon, phonon Boltzmann transport with three-phonon scattering and randomly sampled four-phonon processes, after a fit of force constants to given forces (8 atoms, 1,331 three-phonon q-points): 67 s on 16 vCPUs (AMD EPYC).", "Together these used 5.1 vCPU-hours."]}}